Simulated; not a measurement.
{"formula": "BN2H7", "space_group": "Pbcn", "property": "band gap", "method": {"name": "HSE06, without phonons or spin–orbit coupling, but for the values that name the coupling", "program": "dft", "known_error": "In our tests on crystals of molecules or rare-gas atoms, HSE06's gap was 2 to 4.6 eV narrower than our G₀W₀'s and 3.8 narrower than one measured band gap, though 0.3 above one edge of absorption."}, "values": {"band_gap_eV": 7.3, "gap_type": "direct", "valence_top_at": "Γ", "conduction_bottom_at": "Γ", "least_direct_gap_eV": 7.3, "band_gap_with_spin_orbit_eV": 7.3}, "structure": {"cell": {"a": 12.808, "b": 4.861, "c": 9.343}, "sites": [["B", "8d", 0.108, 0.1253, 0.1013], ["N", "8d", 0.1379, 0.1169, 0.9372], ["N", "8d", 0.1562, 0.3883, 0.8792], ["H", "8d", 0.035, 0.2848, 0.114], ["H", "8d", 0.0802, 0.0206, 0.88], ["H", "8d", 0.0824, 0.1084, 0.6338], ["H", "8d", 0.0928, 0.5031, 0.9075], ["H", "8d", 0.155, 0.3729, 0.7703], ["H", "8d", 0.1833, 0.204, 0.1683], ["H", "8d", 0.2077, 0.011, 0.9218]], "relaxed_in": "r²SCAN+rVV10", "starting_structure": "a measured one from the Crystallography Open Database"}, "ground_state": {"method": "r²SCAN+rVV10", "program": "dft", "energy_above_hull_meV_per_atom": 247, "band_gap_eV": 6.18, "magnetic_order": "none"}, "notes_on_the_results": {"notes": ["Spin–orbit coupling doesn't change the gap in r²SCAN on this structure, and so is taken not to change HSE06's.", "The remaining notes are on the crystal's structure and ground state.", "Its volume ends 7% smaller than in the measured structure from which it began. The calculation leaves out thermal and zero-point expansion."]}, "run_times": {"this_property": ["HSE06 single point with band energies (80 atoms, 8 k-points, bands at 5 k-points): 22 s on 16 vCPUs (Intel Xeon).", "r²SCAN single point, 2 runs (80 atoms): 7 s (16 k-points) and 14 s (72 k-points) on 16 vCPUs (Intel Xeon).", "r²SCAN single point with band energies, 2 runs (80 atoms, 16 k-points): 9 s (bands at 5 k-points) and 18 s (bands at 58 k-points) on 16 vCPUs (Intel Xeon).", "r²SCAN+SOC single point with band energies (80 atoms, 16 k-points, with a search for the band edges over many further k-points): 15 s on 16 vCPUs (AMD EPYC).", "Together these used 23 vCPU-minutes.", "Of these, the runs added for a study of the band edges with spin–orbit coupling (methods run: r²SCAN, r²SCAN+SOC) used 17 vCPU-minutes.", "A calculation may also rest on runs that weren't added for it."]}}